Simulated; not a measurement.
{"material": "YGa on AlGaN₂(10-10)", "family": "contacts to nitride semiconductors", "design": {"semiconductor": "AlGaN2", "face": "(10-10)", "contact": "YGa"}, "name": "YGa on AlGaN₂(10-10)", "semiconductor": "AlGaN2", "semiconductor_face": "(10-10)", "contact": "YGa", "contact_structure": "relaxed from COD 2310244", "contact_space_group": "Cmcm", "spin": "none, so any magnetic order is left out", "terminating_element": null, "segregated_element": null, "method": "Periodic cells of alternating semiconductor and contact, each with two interfaces and its own orientation of the contact, which takes the strain. The learned potential PET-MAD chose each cell's endings and arrangement. Our DFT code then relaxed all but the semiconductor's middle in r²SCAN (PAW, 480 eV). A barrier joins r²SCAN's Fermi level to the bulk's HSE06 band edges through the electrostatic potential in that middle, with spin–orbit coupling in the valence edge. It is the named face's, and the interface energy is the mean of that face's and the opposite one's. The interface energy is against the bulk semiconductor and the strained contact, whose strain energy is the learned potential's, at the chemical potentials given, which are in the middle of any range that is left free, and against the pure element for any added atoms. That with no reservoir has each cell at the potentials that favour it least, of those that the two crystals allow with the difference between the two mixed elements held as given. A relaxation has settled once its forces are under 0.12 eV/Å and the next step promises under 0.03 eV, or once they are under 0.35 eV/Å and two steps have gained under 0.03 eV.", "check_against_measurements": {"summary": "This method failed its comparison with measurements on such contacts. Against published electron barriers of 13 contacts on GaN and AlN, it was 1.16 eV off (root mean square), though studies of n-type and p-type layers differ by more than that among themselves. Within one study, the difference between two contacts was 1.00 eV off, which is worse than the 0.42 eV of predicting none. AlGaN₂, BN, most compounds and interface energies are unchecked. That comparison came before the search was made to favour stoichiometric faces, and a rerun of most of its cases was still worse than predicting none. The calculated gaps of GaN and AlN are 3.15 and 5.61 eV, against a measured 3.43 (Liu et al., MRS Proceedings) and 6.02 (Physical Review B 82, 075208, 2010). So these values are this method's, and aren't known to be a real contact's.", "properties": {}}, "notes": ["with one cell, the barrier is that of the arrangement found, and another search could give a different one", "this face is nonpolar, but the ordered crystal's two sides differ, so the barrier is one side's, and is rough, as the potential's slope in the semiconductor's middle is followed in a straight line to the face", "every interface is clean and at 0 K; the search lets the outer 3 to 4 Å of each crystal mix, which for a reactive metal can take up most or all of the contact, as that may be only 11 Å thick", "the search is short and can miss the lowest arrangement, and the barriers have no image lowering or band bending", "the k-mesh is shifted to leave out the zone's centre, so states at a band's very edge aren't sampled; a negative barrier means that the Fermi level lies in the band, and its size is rough", "VASP supplied the band edges' small steps from the k-mesh to the true extrema, and the spin–orbit shift", "the two mixed elements' chemical potentials differ as the energies of formation of AlN and GaN do, or as nearly as the contact allows", "in choosing the cells, any more or less N than a stoichiometric face has was priced at whichever end of the semiconductor's range of chemical potentials favours it least", "AlGaN₂ is an ordered crystal, which stands for the alloy with equal parts"], "electron_barrier_eV": 1.92, "hole_barrier_eV": 2.27, "hse06_band_gap_eV": 4.18, "interface_energy_J_per_m2": 0.54, "interface_energy_with_no_reservoir_J_per_m2": 0.78, "values_are": "means over the cells", "cells_without_a_result": 0, "barrier_standard_error_eV": 0.27, "barrier_standard_error_is": "from the 0.27 eV by which such a contact's cells usually scatter", "chemical_potentials_against_the_elements_eV": {"Al": -2.6, "Ga": -0.65, "N": -0.65, "Y": -0.91}, "cells": [{"contact_face": "(001)", "contact_strains_percent": [-3.4, -5.9], "area_angstrom2": 64.1, "formula": "Al36Ga58N75Y22", "electron_barrier_eV": 1.92, "hole_barrier_eV": 2.27, "interface_energy_J_per_m2": 0.54, "rough_electron_barrier_at_the_opposite_face_eV": 0.49, "k_mesh": [4, 4, 1], "largest_force_eV_per_angstrom": 0.072, "relaxation_settled": true, "thickest_mixed_layer_angstrom": 1.0, "contact_atoms": 42, "contact_atoms_over_3.6_angstrom_from_the_semiconductors": 24, "structure_from_the_learned_potential": {"lattice_angstrom": [[6.291, 5.098, 0.0], [-6.291, 5.098, 0.0], [-1.158, -2.248, 40.424]], "species": ["Y", "Ga", "Ga", "Ga", "Ga", "Ga", "Y", "Y", "Ga", "Ga", "Y", "N", "N", "Y", "Y", "Y", "N", "N", "N", "N", "Al", "Al", "Al", "Al", "N", "N", "N", "N", "Ga", "Ga", "Ga", "Ga", "Al", "N", "Al", "N", "Al", "Al", "N", "N", "N", "N", "N", "N", "Ga", "Ga", "Ga", "Ga", "Al", "N", "Al", "N", "Al", "N", "Al", "N", "Ga", "N", "Ga", "N", "Ga", "N", "Ga", "N", "Al", "N", "Al", "N", "Al", "N", "Al", "N", "Ga", "N", "Ga", "N", "Ga", "N", "Ga", "N", "Al", "N", "Al", "N", "Al", "N", "Al", "N", "Ga", "N", "Ga", "N", "Ga", "N", "Ga", "N", "Al", "N", "Al", "N", "Al", "N", "Al", "N", "Ga", "N", "Ga", "N", "Ga", "N", "Ga", "N", "Al", "N", "Al", "N", "Al", "N", "Al", "N", "Ga", "N", "Ga", "N", "Ga", "N", "Ga", "N", "Al", "Al", "Al", "Al", "N", "N", "N", "N", "N", "N", "N", "N", "Ga", "Ga", "Ga", "Ga", "Al", "Al", "Al", "Al", "N", "N", "N", "N", "N", "N", "N", "Ga", "Ga", "N", "Ga", "Ga", "Y", "Y", "N", "Y", "Ga", "Ga", "Ga", "Ga", "Ga", "Y", "Ga", "Y", "Y", "Ga", "Ga", "Ga", "Y", "Y", "Y", "Ga", "Ga", "Ga", "Y", "Y", "Y", "Ga", "Ga", "Ga", "Y", "Y", "Y"], "cartesian_positions_angstrom": [[1.721, 4.778, -16.562], [1.64, 1.882, -16.384], [3.826, 6.919, -16.309], [-0.529, 6.98, -16.141], [1.703, 7.769, -15.533], [-0.422, 3.058, -15.564], [-2.646, 5.012, -15.634], [5.891, 4.948, -15.608], [0.236, 5.226, -14.06], [2.837, 5.167, -13.981], [1.529, 2.157, -13.348], [-3.118, 5.625, -13.227], [-0.023, 0.42, -13.215], [-1.542, 7.388, -13.194], [-1.68, 2.123, -13.114], [1.607, 8.964, -13.077], [-0.027, 3.071, -11.472], [-0.017, 8.28, -11.452], [3.168, 3.076, -11.459], [-3.125, 3.223, -11.429], [0.032, 4.984, -11.42], [3.102, 4.987, -11.402], [-3.029, 5.166, -11.342], [6.189, 5.12, -11.331], [-4.718, 5.64, -10.51], [1.563, 5.601, -10.472], [4.644, 5.689, -10.461], [-1.487, 5.675, -10.453], [1.576, 7.566, -10.467], [1.568, 2.519, -10.419], [-1.539, 7.65, -10.359], [-1.598, 2.578, -10.346], [-4.716, 5.074, -8.646], [1.572, 8.278, -8.677], [1.57, 5.089, -8.62], [1.571, 3.195, -8.643], [4.699, 5.108, -8.601], [-1.551, 5.107, -8.593], [-1.574, 8.316, -8.607], [-1.57, 3.22, -8.59], [0.003, 0.57, -7.746], [-3.148, 5.67, -7.745], [3.135, 5.676, -7.724], [0.01, 5.678, -7.718], [0.015, 7.639, -7.702], [3.127, 7.637, -7.7], [-3.154, 7.631, -7.7], [0.011, 2.53, -7.694], [0.003, 5.105, -5.882], [0.002, 3.212, -5.911], [-3.146, 5.106, -5.89], [-3.149, 3.215, -5.914], [3.144, 5.105, -5.884], [3.144, 3.212, -5.914], [0.002, 0.008, -5.891], [0.002, 8.312, -5.915], [-1.573, 2.55, -4.994], [4.718, 5.681, -4.994], [1.573, 7.647, -4.994], [1.573, 5.681, -4.994], [1.573, 2.55, -4.994], [-4.718, 5.681, -4.994], [-1.573, 7.647, -4.994], [-1.573, 5.681, -4.994], [1.573, 5.109, -3.178], [1.573, 3.217, -3.178], [-1.573, 5.109, -3.178], [-1.573, 3.217, -3.178], [4.718, 5.109, -3.178], [-1.573, 8.314, -3.178], [-4.718, 5.109, -3.178], [1.573, 8.314, -3.178], [0.0, 2.55, -2.27], [0.0, 0.584, -2.27], [-3.145, 2.55, -2.27], [3.145, 5.681, -2.27], [3.145, 2.55, -2.27], [-3.145, 5.681, -2.27], [0.0, 7.647, -2.27], [0.0, 5.681, -2.27], [3.145, 5.109, -0.454], [3.145, 3.217, -0.454], [0.0, 5.109, -0.454], [0.0, 3.217, -0.454], [0.0, 0.012, -0.454], [0.0, 8.314, -0.454], [-3.145, 5.109, -0.454], [-3.145, 3.217, -0.454], [1.573, 2.55, 0.454], [-4.718, 5.681, 0.454], [-1.573, 2.55, 0.454], [4.718, 5.681, 0.454], [-1.573, 7.647, 0.454], [-1.573, 5.681, 0.454], [1.573, 7.647, 0.454], [1.573, 5.681, 0.454], [4.718, 5.109, 2.27], [-1.573, 8.314, 2.27], [1.573, 5.109, 2.27], [1.573, 3.217, 2.27], [-4.718, 5.109, 2.27], [1.573, 8.314, 2.27], [-1.573, 5.109, 2.27], [-1.573, 3.217, 2.27], [3.145, 2.55, 3.178], [-3.145, 5.681, 3.178], [0.0, 2.55, 3.178], [0.0, 0.584, 3.178], [0.0, 7.647, 3.178], [0.0, 5.681, 3.178], [-3.145, 2.55, 3.178], [3.145, 5.681, 3.178], [0.0, 0.012, 4.994], [0.0, 8.314, 4.994], [3.145, 5.109, 4.994], [3.145, 3.217, 4.994], [-3.145, 5.109, 4.994], [-3.145, 3.217, 4.994], [0.0, 5.109, 4.994], [0.0, 3.217, 4.994], [-1.573, 7.653, 5.894], [-1.574, 5.687, 5.885], [1.573, 2.553, 5.901], [-4.719, 5.686, 5.901], [1.573, 7.651, 5.902], [1.573, 5.686, 5.898], [-1.573, 2.55, 5.901], [4.718, 5.686, 5.906], [-1.573, 5.107, 7.674], [1.576, 5.111, 7.701], [-4.718, 5.112, 7.706], [4.718, 5.117, 7.718], [-1.574, 8.322, 7.715], [1.57, 3.216, 7.736], [1.576, 8.314, 7.736], [-1.573, 3.212, 7.743], [-0.014, 5.695, 8.573], [-3.128, 5.693, 8.584], [0.008, 0.583, 8.624], [3.136, 5.681, 8.624], [-0.011, 7.665, 8.626], [-3.135, 7.663, 8.627], [0.003, 2.535, 8.639], [3.142, 7.635, 8.642], [-0.033, 5.11, 10.333], [-3.1, 5.111, 10.353], [3.128, 5.122, 10.444], [0.015, 10.219, 10.444], [-0.033, 8.32, 10.465], [3.174, 3.222, 10.465], [0.012, 3.219, 10.5], [-3.159, 3.219, 10.503], [-4.659, 5.681, 11.287], [4.716, 5.722, 11.287], [1.51, 5.68, 11.29], [1.531, 7.637, 11.374], [1.61, 2.543, 11.377], [-1.558, 5.652, 11.394], [-1.576, 7.619, 11.417], [-1.572, 2.593, 11.454], [0.329, 5.254, 13.207], [-3.599, 5.244, 13.252], [-1.584, 8.082, 13.364], [4.69, 5.294, 13.482], [0.552, 8.131, 13.774], [2.538, 3.032, 13.779], [-1.607, 3.009, 13.983], [2.513, 4.689, 15.684], [0.576, 9.799, 15.674], [-1.598, 7.609, 15.668], [-1.608, 4.71, 15.722], [2.541, 7.539, 15.825], [0.535, 2.456, 15.834], [0.505, 8.305, 17.83], [-1.616, 3.186, 17.863], [2.592, 3.199, 17.843], [0.463, 5.363, 17.854], [4.702, 5.37, 17.782], [-3.683, 5.378, 17.832], [0.506, 9.848, 19.932], [-1.637, 4.739, 19.923], [2.614, 4.744, 19.895], [0.496, 2.548, 19.964], [-1.565, 7.643, 19.886], [2.551, 7.651, 19.93], [0.438, 8.245, 22.106], [-1.673, 3.21, 22.06], [2.692, 3.198, 21.986], [0.47, 5.382, 21.955], [4.683, 5.408, 21.926], [-3.655, 5.374, 22.067]]}, "structure_relaxed_in_r2scan": {"lattice_angstrom": [[6.291, 5.098, 0.0], [-6.291, 5.098, 0.0], [-1.198, -2.267, 40.397]], "species": ["Y", "Ga", "Ga", "Ga", "Ga", "Ga", "Y", "Y", "Ga", "Ga", "Y", "N", "N", "Y", "Y", "Y", "N", "N", "N", "N", "Al", "Al", "Al", "Al", "N", "N", "N", "N", "Ga", "Ga", "Ga", "Ga", "Al", "N", "Al", "N", "Al", "Al", "N", "N", "N", "N", "N", "N", "Ga", "Ga", "Ga", "Ga", "Al", "N", "Al", "N", "Al", "N", "Al", "N", "Ga", "N", "Ga", "N", "Ga", "N", "Ga", "N", "Al", "N", "Al", "N", "Al", "N", "Al", "N", "Ga", "N", "Ga", "N", "Ga", "N", "Ga", "N", "Al", "N", "Al", "N", "Al", "N", "Al", "N", "Ga", "N", "Ga", "N", "Ga", "N", "Ga", "N", "Al", "N", "Al", "N", "Al", "N", "Al", "N", "Ga", "N", "Ga", "N", "Ga", "N", "Ga", "N", "Al", "N", "Al", "N", "Al", "N", "Al", "N", "Ga", "N", "Ga", "N", "Ga", "N", "Ga", "N", "Al", "Al", "Al", "Al", "N", "N", "N", "N", "N", "N", "N", "N", "Ga", "Ga", "Ga", "Ga", "Al", "Al", "Al", "Al", "N", "N", "N", "N", "N", "N", "N", "Ga", "Ga", "N", "Ga", "Ga", "Y", "Y", "N", "Y", "Ga", "Ga", "Ga", "Ga", "Ga", "Y", "Ga", "Y", "Y", "Ga", "Ga", "Ga", "Y", "Y", "Y", "Ga", "Ga", "Ga", "Y", "Y", "Y", "Ga", "Ga", "Ga", "Y", "Y", "Y"], "cartesian_positions_angstrom": [[1.837, 4.69, -16.568], [1.663, 1.77, -16.367], [3.883, 6.987, -16.461], [-0.489, 6.99, -16.163], [1.792, 7.503, -15.349], [-0.379, 3.01, -15.6], [-2.586, 4.954, -15.673], [5.884, 4.912, -15.682], [0.252, 5.253, -14.1], [2.851, 5.085, -13.966], [1.501, 2.169, -13.388], [-3.117, 5.685, -13.194], [-0.038, 0.461, -13.173], [-1.573, 7.441, -13.274], [-1.717, 2.081, -13.169], [1.595, 9.022, -13.113], [-0.026, 3.111, -11.457], [-0.023, 8.302, -11.427], [3.16, 3.116, -11.418], [-3.135, 3.242, -11.419], [0.034, 5.02, -11.441], [3.098, 5.014, -11.379], [-3.031, 5.184, -11.349], [6.184, 5.129, -11.321], [-4.721, 5.656, -10.482], [1.556, 5.634, -10.452], [4.645, 5.712, -10.436], [-1.491, 5.689, -10.436], [1.569, 7.595, -10.484], [1.562, 2.534, -10.432], [-1.552, 7.662, -10.382], [-1.591, 2.604, -10.377], [-4.717, 5.086, -8.654], [1.57, 8.288, -8.662], [1.564, 5.102, -8.627], [1.567, 3.206, -8.631], [4.698, 5.119, -8.611], [-1.553, 5.116, -8.61], [-1.574, 8.324, -8.602], [-1.573, 3.226, -8.591], [0.002, 0.579, -7.734], [-3.148, 5.679, -7.736], [3.133, 5.684, -7.714], [0.005, 5.687, -7.707], [0.011, 7.647, -7.711], [3.129, 7.644, -7.711], [-3.154, 7.64, -7.711], [0.006, 2.539, -7.705], [0.002, 5.107, -5.891], [0.001, 3.212, -5.905], [-3.146, 5.108, -5.901], [-3.148, 3.214, -5.909], [3.143, 5.107, -5.893], [3.144, 3.211, -5.908], [0.001, 0.009, -5.9], [0.002, 8.312, -5.908], [-1.573, 2.55, -4.994], [4.718, 5.681, -4.994], [1.573, 7.647, -4.994], [1.573, 5.681, -4.994], [1.573, 2.55, -4.994], [-4.718, 5.681, -4.994], [-1.573, 7.647, -4.994], [-1.573, 5.681, -4.994], [1.573, 5.109, -3.178], [1.573, 3.217, -3.178], [-1.573, 5.109, -3.178], [-1.573, 3.217, -3.178], [4.718, 5.109, -3.178], [-1.573, 8.314, -3.178], [-4.718, 5.109, -3.178], [1.573, 8.314, -3.178], [0.0, 2.55, -2.27], [0.0, 0.584, -2.27], [-3.145, 2.55, -2.27], [3.145, 5.681, -2.27], [3.145, 2.55, -2.27], [-3.145, 5.681, -2.27], [0.0, 7.647, -2.27], [0.0, 5.681, -2.27], [3.145, 5.109, -0.454], [3.145, 3.217, -0.454], [0.0, 5.109, -0.454], [0.0, 3.217, -0.454], [0.0, 0.012, -0.454], [0.0, 8.314, -0.454], [-3.145, 5.109, -0.454], [-3.145, 3.217, -0.454], [1.573, 2.55, 0.454], [-4.718, 5.681, 0.454], [-1.573, 2.55, 0.454], [4.718, 5.681, 0.454], [-1.573, 7.647, 0.454], [-1.573, 5.681, 0.454], [1.573, 7.647, 0.454], [1.573, 5.681, 0.454], [4.718, 5.109, 2.27], [-1.573, 8.314, 2.27], [1.573, 5.109, 2.27], [1.573, 3.217, 2.27], [-4.718, 5.109, 2.27], [1.573, 8.314, 2.27], [-1.573, 5.109, 2.27], [-1.573, 3.217, 2.27], [3.145, 2.55, 3.178], [-3.145, 5.681, 3.178], [0.0, 2.55, 3.178], [0.0, 0.584, 3.178], [0.0, 7.647, 3.178], [0.0, 5.681, 3.178], [-3.145, 2.55, 3.178], [3.145, 5.681, 3.178], [0.0, 0.012, 4.994], [0.0, 8.314, 4.994], [3.145, 5.109, 4.994], [3.145, 3.217, 4.994], [-3.145, 5.109, 4.994], [-3.145, 3.217, 4.994], [0.0, 5.109, 4.994], [0.0, 3.217, 4.994], [-1.573, 7.654, 5.903], [-1.573, 5.69, 5.875], [1.571, 2.555, 5.911], [-4.719, 5.69, 5.89], [1.574, 7.652, 5.912], [1.573, 5.69, 5.89], [-1.573, 2.551, 5.916], [4.718, 5.69, 5.897], [-1.574, 5.114, 7.676], [1.575, 5.122, 7.706], [-4.723, 5.122, 7.707], [4.717, 5.128, 7.724], [-1.575, 8.332, 7.706], [1.565, 3.226, 7.727], [1.577, 8.324, 7.728], [-1.574, 3.22, 7.744], [-0.017, 5.709, 8.563], [-3.131, 5.709, 8.564], [0.006, 0.6, 8.615], [3.136, 5.698, 8.615], [-0.01, 7.678, 8.63], [-3.14, 7.677, 8.63], [0.004, 2.55, 8.662], [3.138, 7.648, 8.662], [-0.038, 5.136, 10.343], [-3.111, 5.136, 10.345], [3.122, 5.142, 10.454], [0.018, 10.239, 10.454], [-0.029, 8.34, 10.44], [3.167, 3.243, 10.44], [0.01, 3.244, 10.5], [-3.162, 3.244, 10.5], [-4.656, 5.72, 11.272], [4.715, 5.73, 11.287], [1.506, 5.719, 11.275], [1.527, 7.677, 11.409], [1.611, 2.578, 11.408], [-1.574, 5.681, 11.373], [-1.578, 7.644, 11.393], [-1.576, 2.597, 11.46], [0.356, 5.244, 13.209], [-3.525, 5.241, 13.216], [-1.588, 8.063, 13.336], [4.709, 5.265, 13.493], [0.568, 8.138, 13.749], [2.555, 3.036, 13.755], [-1.58, 2.998, 13.93], [2.533, 4.642, 15.723], [0.608, 9.742, 15.706], [-1.58, 7.56, 15.615], [-1.592, 4.661, 15.741], [2.566, 7.495, 15.777], [0.558, 2.414, 15.788], [0.527, 8.216, 17.815], [-1.592, 3.117, 17.829], [2.609, 3.126, 17.826], [0.481, 5.289, 17.866], [4.719, 5.3, 17.749], [-3.665, 5.3, 17.838], [0.521, 9.782, 19.879], [-1.624, 4.646, 19.909], [2.628, 4.641, 19.891], [0.513, 2.493, 19.957], [-1.548, 7.547, 19.828], [2.561, 7.548, 19.925], [0.421, 8.206, 22.027], [-1.643, 3.151, 22.048], [2.765, 3.096, 21.966], [0.476, 5.342, 21.991], [4.716, 5.369, 21.853], [-3.662, 5.271, 22.01]]}}], "notes_on_the_results": {"notes": ["the search could add or remove atoms at the chemical potentials given, as if from a reservoir, and the interface energy includes what that gained; had the two crystals been their only source, with pure elements left over or the alloy's proportions shifted, the same cells would give 0.78 J/m², or less if those elements reacted in turn"]}, "run_times": ["structure search with the learned potential PET-MAD (191 atoms): 958 s on 16 vCPUs (AMD EPYC).", "r²SCAN relaxation in our DFT code (191 atoms): 250 s on 16 vCPUs (AMD EPYC).", "r²SCAN single point in our DFT code (191 atoms): 1,085 s on 16 vCPUs (AMD EPYC)."]}